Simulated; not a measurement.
{"formula": "RbK3In2Cl6", "space_group": "C2/m", "property": "refractive index and optical absorption", "method": {"name": "r²SCAN+rVV10 by independent particles, moved to HSE06's gap, without excitons, local fields, phonons or spin–orbit coupling", "program": "dft", "known_error": "In our tests on 54 crystals with direct gaps over 1.2 eV, it missed the refractive index measured below the gap by 3% on average, while Abbe numbers were about a quarter too high, and absorption near the edge was often only half the measured."}, "notes": ["The onsets rest on HSE06's gap, which is too narrow in such halides, and leave out excitons, which lower a real edge and so take back part of that error. In our tests on five, that gap lay from 1.5 eV under the measured edge of absorption to 0.3 above it.", "Coordinates of k are in the reciprocal axes of the conventional cell.", "The remaining notes are on the crystal's structure and ground state.", "The gap of a halide in r²SCAN+rVV10 is typically 25 to 35% too narrow, by our tests."], "structure": {"cell": {"a": 19.558, "b": 4.447, "c": 8.99, "beta": 104.33}, "sites": [["Rb", "2a", 0, 0, 0], ["K", "2c", 0, 0, 0.5], ["K", "4i", 0.333, 0, 0.1674], ["In", "4i", 0.3324, 0, 0.6652], ["Cl", "4i", 0.1654, 0, 0.5886], ["Cl", "4i", 0.1703, 0, 0.0796], ["Cl", "4i", 0.498, 0, 0.2594]], "relaxed_in": "r²SCAN+rVV10", "starting_structure": "a calculated one from the Alexandria database"}, "values": {"refractive_index_at_long_wavelengths": 1.77, "electronic_permittivity": 3.14, "refractive_index_at_589_nm": 1.82, "birefringence_at_long_wavelengths": 0.005, "birefringence_at_589_nm": 0.003, "abbe_number": 20, "onset_of_direct_absorption_at_1_per_μm_eV": 4.27, "onset_above_band_gap_eV": 0.07, "onset_of_direct_absorption_at_10_per_μm_eV": 4.43, "direct_absorption_at_589_nm_per_μm": 0, "efficiency_of_an_ideal_solar_cell_0.5_μm_thick_by_direct_absorption_percent": 0.0}, "ground_state": {"method": "r²SCAN+rVV10", "program": "dft", "energy_above_hull_meV_per_atom": 64, "magnetic_order": "none"}, "notes_on_the_results": {"notes": ["Every transition is moved up by 0.59 eV, which makes the least direct gap 4.24 eV, as in HSE06. The band gap in HSE06 is 4.21 eV, and without phonons nothing is absorbed between the two.", "The transition across r²SCAN+rVV10's least direct gap, at the zone-boundary point k = (1, 0, −0.5), is forbidden or nearly so: its Kane energy 2|p|²/m is under 0.01 eV. The first transition at that point whose mean Kane energy is 1 eV or more lies 0.04 eV higher.", "Some polarisation reaches 1 per μm at 4.26 eV, and at 4.39 eV all of them do, a spread of 0.13 eV. The first polarisation lies nearly perpendicular to the ab plane and the last along b, 90° apart.", "Up to 11 eV, the mean ε₂, smoothed by 0.1 eV, has 5 peaks, of which the lowest in energy and the most prominent are 3.3 at 4.6 eV, 3.1 at 5.8 eV, 4.4 at 6.5 eV and 3.2 at 7.7 eV."]}, "run_times": {"this_property": ["HSE06 single point with band energies (12 atoms, 15 k-points, bands at 8 k-points): 21 s on 16 vCPUs (Intel Xeon).", "r²SCAN+rVV10 single point with independent-particle optics (12 atoms, 60 k-points, 30-point k-mesh for the optics, 118 bands, k·p interpolation between the k-points): 68 s on 4 vCPUs (Intel Xeon).", "r²SCAN+rVV10 single point with independent-particle optics (12 atoms, 60 k-points, 1 k-point for the optics, 32 empty bands): 68 s on 4 vCPUs (Intel Xeon).", "Together these used 15 vCPU-minutes."]}}